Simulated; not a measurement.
{"formula": "MnSO4", "space_group": "F-43m", "property": "altermagnetism and spin splitting", "method": {"name": "r²SCAN+U (U = 1.7 eV on Mn)", "program": "dft", "known_error": "Its classing of a given order agreed with a second analysis for all 137 antiferromagnets in our tests, so it is as sure as the calculated order and structure."}, "notes": ["The remaining notes are on the crystal's structure and ground state.", "In our tests on oxides of divalent Mn or Ni, the gap in r²SCAN with a U was mostly too narrow, by up to 1.8 eV.", "r²SCAN+U can choose the wrong magnetic order, or give one to a crystal that really has none."], "structure": {"cell": {"a": 8.04}, "sites": [["Mn", "4a", 0, 0, 0], ["S", "4c", 0.25, 0.25, 0.25], ["O", "16e", 0.1445, 0.1445, 0.1445]], "relaxed_in": "r²SCAN+U (U = 1.7 eV on Mn)", "starting_structure": "a calculated one from the Open Quantum Materials Database"}, "values": {"is_altermagnet": false, "largest_spin_moment_within_a_sphere_μB": 4.1}, "measured": ["Measured on MnSO4 (Cmcm): ordered moment 4.8 μB (for Mn, at 4.2 K, by neutron diffraction, on a polycrystal).", "Measured on MnSO4 (Cmcm): ordered moment 4.8 μB (for Mn, 4.2 K, neutron powder diffraction).", "Measured on MnSO4 (orthorhombic, Cmcm): ordered moment 4.8 μB (for Mn, 4.2 K)."], "ground_state": {"method": "r²SCAN+U", "program": "dft", "energy_above_hull_meV_per_atom": 104, "magnetic_order": "antiferromagnetic"}, "notes_on_the_results": {"notes": ["In the calculated order, spins are opposed in 2/3 of the Mn–Mn pairs at 5.69 Å and in none at 8.04 Å. The real crystal's pattern can be another.", "It isn't an altermagnet, since a translation takes one spin's atoms to the other's, which makes the two spins' bands the same at every k-point. None of the orders that were searched is one.", "The remaining notes are on the crystal's structure and ground state.", "The crystal lies 104 meV per atom above another structure of this formula, a measured one (COD 1538523) in space group Cmcm."]}}